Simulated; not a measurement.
{"formula": "C14H11EuN2O11", "space_group": "P-1", "property": "magnetic ground state among collinear orders", "method": {"name": "r²SCAN+rVV10", "program": "dft", "known_error": "On compounds whose moments are Eu's in our tests, it told rightly whether a magnet has a net moment or is an antiferromagnet in 40 of 65, gave a net moment to 25 of the 51 antiferromagnets, and gave moments to all 6 that have no magnetic order. Its competing phases and elements may have used any of our builds. Put on one zero, their energies agreed within 0.13 meV per atom in nine of ten, but about one magnetic run in fifty ended in another state."}, "notes": ["The moments are spins alone, and a site's is that within a sphere whose radius is about 0.4 of its atom's shortest bond.", "r²SCAN puts Eu's filled 4f levels too high, which narrows the gap of a compound of divalent Eu or closes it, and its volume can be 5% too small. It also binds trivalent Eu too weakly, by about 0.6 eV for each Eu atom beyond its usual error, in our test against measurement.", "Beside the open 4f shell of trivalent Ce, Eu or Yb, the gap in r²SCAN+rVV10 usually opens at the 4f levels, and was 4 to 8 times too narrow in our tests on five oxides."], "caution": "Some of these results are doubtful; see the notes after them.", "values": {"magnetic_order": "ferromagnetic", "kind_of_order_is_decided_in_this_method": false, "net_moment_μB_per_formula_unit": 6.0, "magnetisation_T": 0.18, "site_moments_μB": {"Eu": 5.98}, "list_of_orders": [{"order": "parallel spins", "energy_meV_per_magnetic_atom": 0}, {"order": "spins opposed in none of the Eu–Eu pairs at 3.96 Å, all at 7.22 Å, none at 7.65 Å and none at 7.98 Å", "energy_meV_per_magnetic_atom": 0.0}, {"order": "spins opposed in none of the Eu–Eu pairs at 3.96 Å, none at 7.22 Å, none at 7.65 Å and all at 7.98 Å", "energy_meV_per_magnetic_atom": 0.0}, {"order": "spins opposed in none of the Eu–Eu pairs at 3.96 Å, all at 7.22 Å, none at 7.65 Å and all at 7.98 Å", "energy_meV_per_magnetic_atom": 0.0}, {"order": "spins opposed in all of the Eu–Eu pairs at 3.96 Å, none at 7.22 Å, all at 7.65 Å and all at 7.98 Å", "energy_meV_per_magnetic_atom": 0.4}]}, "structure": {"cell": {"a": 8.987, "b": 9.254, "c": 9.188, "alpha": 85.96, "beta": 90.05, "gamma": 85.15}, "sites": [["N", "2i", 0.1243, 0.1658, 0.1656], ["N", "2i", 0.135, 0.8787, 0.724], ["H", "2i", 0.0153, 0.6636, 0.526], ["H", "2i", 0.132, 0.4026, 0.4152], ["H", "2i", 0.3031, 0.245, 0.6788], ["H", "2i", 0.3225, 0.6727, 0.0614], ["H", "2i", 0.3231, 0.5865, 0.3315], ["H", "2i", 0.3142, 0.5068, 0.5381], ["H", "2i", 0.4016, 0.3865, 0.4449], ["H", "2i", 0.4185, 0.6471, 0.9263], ["H", "2i", 0.4368, 0.024, 0.5828], ["H", "2i", 0.461, 0.883, 0.1829], ["H", "2i", 0.4926, 0.1433, 0.1002], ["Eu", "2i", 0.0903, 0.6283, 0.8489], ["C", "2i", 0.0535, 0.2663, 0.8261], ["C", "2i", 0.0532, 0.9991, 0.7588], ["C", "2i", 0.1044, 0.0275, 0.2071], ["C", "2i", 0.1172, 0.1332, 0.7549], ["C", "2i", 0.2227, 0.7788, 0.3028], ["C", "2i", 0.2282, 0.9236, 0.2226], ["C", "2i", 0.2557, 0.141, 0.6884], ["C", "2i", 0.26, 0.2062, 0.1332], ["C", "2i", 0.2715, 0.3666, 0.0988], ["C", "2i", 0.2699, 0.8868, 0.6656], ["C", "2i", 0.3309, 0.0184, 0.6372], ["C", "2i", 0.3517, 0.7449, 0.6298], ["C", "2i", 0.3669, 0.9642, 0.1768], ["C", "2i", 0.3848, 0.1074, 0.1315], ["O", "2i", 0.0363, 0.3695, 0.3866], ["O", "2i", 0.0429, 0.7493, 0.0766], ["O", "2i", 0.1081, 0.3833, 0.7859], ["O", "2i", 0.1365, 0.7595, 0.4035], ["O", "2i", 0.1473, 0.4444, 0.0741], ["O", "2i", 0.2937, 0.6294, 0.6757], ["O", "2i", 0.3143, 0.4605, 0.4446], ["O", "2i", 0.3246, 0.6796, 0.2625], ["O", "2i", 0.3235, 0.6961, 0.9565], ["O", "2i", 0.3955, 0.4141, 0.0976], ["O", "2i", 0.4682, 0.7505, 0.5571]], "relaxed_in": "r²SCAN+rVV10", "starting_structure": "a measured one from the Crystallography Open Database"}, "ground_state": {"method": "r²SCAN+rVV10", "program": "dft", "energy_above_hull_meV_per_atom": 160}, "notes_on_the_results": {"notes": ["By their coarse meshes of k-points, the list's energies can be several meV off.", "The lowest orders that were compared lie within 1 meV per magnetic atom of each other, so in this method the crystal would order only below about 10 K, if at all, unless other pairs of spins couple more strongly.", "The crystal's relaxation moved far from the starting structure.", "Its volume ends 6% smaller than in the measured structure from which it began. The calculation leaves out thermal and zero-point expansion.", "Its Eu has a moment of about 6 μB, which marks it as trivalent, or nearly so. The real trivalent ion has no moment in its ground state, since its orbital moment, which is left out here, cancels its spin. r²SCAN+rVV10 also puts its one empty majority-spin 4f level at or just above the Fermi level, which closes any real gap or makes it far too narrow.", "The magnetic order is undecided, since the lowest states are too close to rank with confidence. One of them has opposed spins and no net moment, and the values are for another.", "This is the lowest state found from 16 collinear starts. The list's distances and energies, per Eu, are from rougher runs with fewer k-points, on the structure relaxed from parallel spins. With the full k-points, and relaxed only where that promised a gain, the best other state lies within 0.1 meV per Eu of it. In the rougher runs, an opposed order at +0.5 meV per Eu has a gap in r²SCAN+rVV10 that is 0.05 eV wider than parallel spins'. The list leaves out further states, from +0.1 up."]}}